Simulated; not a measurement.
{"formula": "Mg3Cu2", "space_group": "P4/mbm", "property": "electric field gradients and quadrupole couplings", "method": {"name": "r²SCAN", "program": "dft", "known_error": "In our tests on 74 crystals, 83 quadrupole couplings of various elements lay typically 10% from the measured ones, and within 25% four times in five, though small ones can be far off."}, "notes": ["The gradients are for atoms at rest. Vzz is the tensor's principal value of largest size. A coupling is the size of eQVzz/h, for the isotope's tabulated quadrupole moment Q (Stone, IAEA, INDC(NDS)-0833, 2021). A site's number counts its element's sites in the structure's order."], "caution": "Some of these results are doubtful; see the notes after them.", "structure": {"cell": {"a": 7.243, "c": 3.223}, "sites": [["Mg", "2a", 0, 0, 0], ["Mg", "4h", 0.1649, 0.6649, 0.5], ["Cu", "4g", 0.3733, 0.8733, 0]], "relaxed_in": "r²SCAN", "starting_structure": "a calculated one from the Alexandria database"}, "values": {"sites": {"Mg1": {"Vzz_1e21_V_per_m2": 1.35, "asymmetry": 0.0, "isotope": "25Mg", "quadrupole_coupling_size_MHz": 6.47, "highest_NQR_line_MHz": 1.94}, "Mg2": {"Vzz_1e21_V_per_m2": 0.99, "asymmetry": 0.06, "isotope": "25Mg", "quadrupole_coupling_size_MHz": 4.77, "highest_NQR_line_MHz": 1.43}, "Cu": {"Vzz_1e21_V_per_m2": -2.08, "asymmetry": 0.22, "Vzz_axis": "at right angles to c (towards a neighbouring Cu)", "isotope": "63Cu", "quadrupole_coupling_size_MHz": 11.1, "highest_NQR_line_MHz": 5.58}}}, "ground_state": {"method": "r²SCAN", "program": "dft", "energy_above_hull_meV_per_atom": 54, "magnetic_order": "none"}, "notes_on_the_results": {"notes": ["By Löwdin's projections, Cu's d orbitals hold 9.87 electrons, and dxy + dx²−y² − (dxz + dyz)/2 − dz² is +0.01, with z along the axis of Vzz. These counts move charge from anions to cations, so they compare only between sites with like neighbours, and to about 0.03 electron. A positive imbalance makes Vzz more positive, but uneven p orbitals, which aren't counted, often outweigh it.", "At Mg1 and Mg2, a coarser mesh of k-points may change the gradient by up to a quarter, or by 0.04 × 10²¹ V/m² where it is small."]}, "run_times": {"this_property": ["r²SCAN single point with electric field gradients (10 atoms, 2,304 k-points): 15 s on 16 vCPUs (AMD EPYC).", "r²SCAN single point with electric field gradients (10 atoms, 1,100 k-points): 27 s on 4 vCPUs (AMD EPYC).", "r²SCAN single point (10 atoms, 500 k-points): 19 s on 4 vCPUs (AMD EPYC).", "Together these used 7.1 vCPU-minutes."]}}